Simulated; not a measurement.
{"formula": "BaTiGeO5", "space_group": "C2/c", "property": "Bader charges", "method": {"name": "r²SCAN, with Bader's analysis of the density", "program": "our DFT code", "known_error": "In our tests on over 100 crystals, our DFT code's and VASP's mean charges of an element differed by 0.01 e in the median, and by about 0.3 e at most, in perchlorates, where our DFT code's match a calculation with all the electrons."}, "notes": ["Sites are numbered by element in the order of the structure's list, and are given only where an element's atoms differ by 0.05 e or more.", "A Bader charge is not an oxidation state: in a salt it's usually smaller, and in an alloy it also counts how the atoms share the space.", "Our own script averages the atoms' charges, and gives any maximum of the density on a bond between two like atoms of a non-metal or metalloid to those atoms.", "The remaining notes are on the crystal's structure and ground state.", "In a wide-gap oxide of Ti, V, Nb, Ta, Mo or W, the gap in r²SCAN is typically 0 to 15% below the measured edge of absorption, by our tests."], "structure": {"cell": {"a": 6.971, "b": 9.321, "c": 7.29, "beta": 113.1}, "sites": [["Ba", "4e", 0, 0.3322, 0.25], ["Ti", "4a", 0, 0, 0], ["Ge", "4e", 0, 0.6919, 0.25], ["O", "4e", 0, 0.0511, 0.25], ["O", "8f", 0.0903, 0.1993, 0.6025], ["O", "8f", 0.1985, 0.4225, 0.9094]], "relaxed_in": "r²SCAN", "starting_structure": "a calculated one from the Alexandria database"}, "values": {"mean_charges_e": {"Ba": 1.62, "Ti": 2.38, "Ge": 2.44, "O": -1.29}, "charges_of_unlike_sites_e": {"O1": -1.19, "O2": -1.31, "O3": -1.32}, "mean_basin_volumes_Å3": {"Ba": 22.4, "Ti": 7.0, "Ge": 8.0, "O": 14.3}}, "ground_state": {"method": "r²SCAN", "program": "our DFT code", "energy_above_hull_meV_per_atom": 33, "magnetic_order": "none"}, "run_times": {"this_property": ["Our DFT code, r²SCAN single point with Bader charges (16 atoms, 175 k-points): 9 s on 16 vCPUs (AMD EPYC)."]}}